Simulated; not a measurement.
{"formula": "Ba2ZnWO6", "space_group": "Fm-3m", "property": "an insulator's quasiparticle gap, as photoemission measures it", "method": {"name": "G₀W₀, starting from the crystal as relaxed in r²SCAN", "program": "dft", "settings": {"start": "HSE06"}, "as_run": ["G₀W₀ from HSE06, by the DFT code, on the structure that r²SCAN relaxed in the DFT code, with the screening's full dependence on frequency and without spin–orbit coupling or phonons."], "by_quantity": ["band gap, least direct gap: G₀W₀ from HSE06"], "in_general": "One step of many-body perturbation theory corrects a starting functional's band edges for screened exchange and correlation. Excitons, phonons and spin–orbit coupling, which usually lower absorption edges, are left out. Started from r²SCAN it averaged 0.1 eV above 24 simple solids' measured gaps, and started from HSE06 0.3, scattering by 0.2. From r²SCAN, shallow filled d levels left gaps too narrow, by 1.4 eV in CuCl and 0.5 in ZnO, probably partly because our basis is incomplete. The DFT code calculates the quasiparticle levels. Our own scripts extrapolate them in plane waves and k-points, interpolate the corrections onto the crystal's denser bands, and for heavy atoms may estimate spin–orbit coupling from its effect in r²SCAN."}, "notes": ["G₀W₀ from HSE06, by the DFT code, on the structure that r²SCAN relaxed in the DFT code, with the screening's full dependence on frequency and without spin–orbit coupling or phonons."], "values": {"band_gap_by_G₀W₀_from_HSE06_in_eV": 5.12, "least_direct_gap_by_G₀W₀_from_HSE06_in_eV": 5.17, "excess_of_the_least_direct_gap_over_the_band_gap_by_G₀W₀_from_HSE06_in_eV": 0.06}, "structure": {"cell": {"a": 8.126}, "sites": [["Ba", "8c", 0.25, 0.25, 0.25], ["Zn", "4a", 0, 0, 0], ["W", "4b", 0.5, 0.5, 0.5], ["O", "24e", 0.2627, 0, 0]], "relaxed_in": "r²SCAN", "starting_structure": "a calculated one from the Materials Project"}, "notes_on_the_results": {"notes": ["Band gap by G₀W₀: 5.12 eV, indirect, from Γ to X. The least direct gap is 5.17 eV, at X. Other k-points, in another valley or along a flat band, lie so near an edge in energy that whether the gap is direct is too close to tell. Taken at face value, the valence band is 0.02 eV lower at a point near k = (0.71, 0, 0) than at Γ. In r²SCAN the valence-band top lies elsewhere, at a point near k = (0.44, 0.44, 0.05). G₀W₀ puts the band there 0.12 eV below its own top. Here k is in the reciprocal axes of the conventional cell.", "In HSE06, G₀W₀'s two edge states lie 4.51 eV apart. With bare exact exchange in place of HSE06's exchange and correlation they would lie 13.4 eV apart, so screening takes back 8.3 eV. The quasiparticles' weights Z are 0.78 at the top and 0.82 at the bottom.", "Convergence: 64 k-points, with the screening and the empty bands cut off at 100 eV, give an unconverged 4.91 eV. Extrapolating the mesh, from 16 and 64 points, changes that by 0.00 eV. Extrapolating the basis, by runs with harder PAW files and cutoffs of up to 400 eV on a coarser mesh, from r²SCAN, and by a remainder that is fitted to higher cutoffs in small cells, changes it by +0.21 eV. The numerical error is about ±0.06 eV, mostly from the basis."], "on_the_method": {"caveats": ["The numerical error is about ±0.06 eV, mostly from the basis."], "uncertainty_of_the_calculation": {"band gap": "0.06 eV"}}}, "run_times": {"this_calculation": ["G₀W₀@HSE06 quasiparticle energies with their ground state, 2 runs (10 atoms, 346 bands, 100 eV screening cutoff): 97 s (16 k-points) and 7.6 min (4×4×4 k-mesh) on 4 vCPUs.", "G₀W₀@r²SCAN quasiparticle energies with their ground state, 3 runs (10 atoms, 4 k-points): from 21 s (346 bands, 100 eV screening cutoff) to 4.8 min (1,329 bands, 260 eV screening cutoff) on 4 vCPUs (Intel Xeon), summing to 6.7 min.", "G₀W₀@r²SCAN quasiparticle energies with their ground state (10 atoms, 4 k-points, 2,489 bands, 400 eV screening cutoff): 4.9 min on 16 vCPUs (Intel Xeon).", "r²SCAN single point with band energies, 2 runs (10 atoms, 4×4×4 k-mesh): 4 s (bands at 4 k-points) and 4 s (bands at 1 k-point) on 4 vCPUs (Intel Xeon).", "r²SCAN+SOC single point with band energies (10 atoms, 4×4×4 k-mesh, with a search for the band edges over many further k-points): 15 s on 16 vCPUs (AMD EPYC).", "Together these used 2.4 vCPU-hours."]}}